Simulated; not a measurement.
{"formula": "KIn2AlCl6", "space_group": "P-3m1", "property": "effective masses", "method": {"name": "r²SCAN+rVV10 without spin–orbit coupling or phonons, as the bare bands' conductivity masses, averaged over each edge's carriers at 300 K", "program": "The DFT code and BoltzTraP2 26.3.1", "known_error": "In our tests against HSE06 with spin–orbit coupling, r²SCAN's mean masses were 8% off for the electrons of 12 semiconductors and 13% off for the holes of nine, which were mostly too light."}, "notes": ["A carrier's mass is the harmonic mean over directions.", "The distance to the next band is the least at one k-point, among the states within 0.1 eV of the edge.", "Spin–orbit coupling on its heavy atoms can change the masses markedly.", "Values are capped at 50 mₑ. A heavier mass is only rough, and the interpolation's noise can make it far too light.", "The remaining notes are on the crystal's structure and ground state.", "The gap of a halide in r²SCAN+rVV10 is typically 25 to 35% too narrow, by our tests."], "values": {"electron_mass_mₑ": 0.88, "electron_masses_by_direction_mₑ": {"in the ab plane": 0.61, "along c": 8.9}, "electron_density_of_states_mass_mₑ": 3.1, "effective_density_of_conduction_states_at_300_K_per_cm3": 1.3e+20, "conduction_bottom_at": "Γ", "distance_to_the_next_conduction_band_eV": 0.39, "hole_mass_mₑ": 1.6, "hole_masses_by_direction_mₑ": {"in the ab plane": 1.1, "along c": "over 50"}, "hole_density_of_states_mass_mₑ": 8.8, "effective_density_of_valence_states_at_300_K_per_cm3": 6.5e+20, "valence_top_at": "M", "distance_to_the_next_valence_band_eV": 0.0}, "structure": {"cell": {"a": 6.919, "c": 7.556}, "sites": [["K", "1a", 0, 0, 0], ["In", "2d", "1/3", "2/3", 0.3858], ["Al", "1b", 0, 0, 0.5], ["Cl", "6i", 0.1596, 0.8404, 0.6774]], "relaxed_in": "r²SCAN+rVV10", "starting_structure": "a calculated one from the Alexandria database"}, "ground_state": {"method": "r²SCAN+rVV10", "program": "dft", "energy_above_hull_meV_per_atom": 66, "magnetic_order": "none"}, "notes_on_the_results": {"notes": ["The conduction band comes within 0.02 eV of its bottom at M too.", "Holes, whose edge lies at M: 1.07 mₑ in the ab plane and 240 along c, with a harmonic mean of 1.61. Their density-of-states mass, with all bands and valleys, is 8.79 mₑ. At the edge's own wavevector, the next band lies 0.40 eV lower. Among the states within 0.1 eV of the edge, that vertical distance falls to zero."]}, "run_times": {"this_property": ["r²SCAN+rVV10 single point with band energies (10 atoms, 36 k-points, bands at 27 k-points): 10 s on 4 vCPUs (Intel Xeon).", "r²SCAN+rVV10 single point with band energies, 5 runs (10 atoms, 36 k-points): from 11 s (bands at 134 k-points) to 17 s (bands at 320 k-points) on 16 vCPUs (Intel Xeon), summing to 69 s.", "BoltzTraP2, band interpolation and Boltzmann transport (10 atoms, 5 bands, 548 irreducible k-points): 12 s on 4 vCPUs (AMD EPYC).", "Together these used 20 vCPU-minutes."]}}